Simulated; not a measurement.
{"formula": "Ga2Te5", "space_group": "Cmc2_1", "property": "point defect", "of": {"defect": "F on Te's site", "site": ["Te", "4a", 0, 0.1442, 0.5707]}, "method": {"name": "DD-RSH-CAM supercell at one k-point, with the atoms held where r²SCAN+rVV10 left them after a search in PBEsol, and corrected for its size", "program": "VASP 6.6.1, with our DFT code for the band gap and the permittivities, and pydefect 0.10.1 for the correction", "known_error": "Seventeen donors' levels were 0.19 eV from measured ones on average, but the six deeper than 0.1 eV were 0.4 off and the worst 1.7."}, "notes": ["Only the nearest neighbours are listed, so longer bonds may be left out.", "The remaining notes are on the crystal's structure and ground state.", "Without spin–orbit coupling, a narrow gap in r²SCAN+rVV10 of a compound of Sb, Te, Hg or Tl can be too wide as well as too narrow."], "caution": "The crystal's structure or ground state is in some doubt; see the notes after the results.", "structure": {"cell": {"a": 4.163, "b": 16.073, "c": 13.551}, "sites": [["Ga", "4a", 0, 0.0042, 0], ["Ga", "4a", 0, 0.3868, 0.343], ["Te", "4a", 0, 0.014, 0.802], ["Te", "4a", 0, 0.1442, 0.5707], ["Te", "4a", 0, 0.239, 0.2692], ["Te", "4a", 0, 0.3083, 0.9193], ["Te", "4a", 0, 0.3969, 0.5416]], "relaxed_in": "r²SCAN+rVV10", "starting_structure": "a guess, made by putting other elements into another crystal's structure, and relaxing or resizing it with learned potentials"}, "values": {"host_band_gap_eV": 1.28, "stable_charges": [1, -1], "transition_levels": [{"charges": "+1/-1", "above_valence_band_eV": 0.85, "below_conduction_band_eV": 0.43}]}, "ground_state": {"method": "r²SCAN+rVV10", "program": "our DFT code", "energy_above_hull_meV_per_atom": 8, "magnetic_order": "none"}, "notes_on_the_results": {"notes": ["Charges from +1 to −1 were calculated, in a supercell of 56 atoms whose images lie 10.2 Å apart. There, at one mean-value k-point, away from Γ, VASP relaxed 13 defect structures with PBEsol, and then, with r²SCAN+rVV10, the best at each charge that the defect held. A relaxation stops, often at its first step in the second functional, once it is predicted to gain under 4 meV more in the first or 8 meV in the second, and that gain is counted. One that runs out of steps may have up to 50 meV left. The size correction (after Kumagai and Oba) uses a static permittivity of 13 to 92 by axis. Of three sites it is on the one that is lowest at a charge of +1, by 0.09 and 0.63 eV in PBEsol. Its other charges were started only there, and on another site its levels may differ. Of the five sites that Te has, only three were calculated.", "VASP then ran DD-RSH-CAM on three of the defect's structures and on the perfect cell, with the atoms held. Those are the states that were stable in r²SCAN or might become so, and the hybrid hasn't tested any other charge. The valence-band top is the perfect cell's highest level, moved by r²SCAN's step from its k-point to the true top, and the gap of 1.3 eV is DD-RSH-CAM's by our DFT code. These values leave out spin–orbit coupling, which narrows the ground state's gap by 0.06 eV. DD-RSH-CAM's share of exact exchange falls from 100% at short range to 8% at long range, which is the inverse of the crystal's electronic permittivity, and is half way between at 0.4 Å.", "As the Fermi level rises through the gap, the defect's charge goes from +1 to −1. (+1/−1) lies 0.85 eV above the valence-band top and 0.43 eV below the conduction-band bottom. It takes more than one electron at once (negative U), and there the charge 0 lies 0.17 eV higher.", "Counting from the valence-band top, the study from r²SCAN+rVV10's energies, in HSE06's gap of 1.2 eV, has (+1/−1) at 0.73 eV. That puts (+1/−1) 0.51 eV below HSE06's conduction-band bottom.", "At a charge of +1, it has 1 Ga at 1.81 Å and 2 Te at 3.06 Å, where Te had 1 Ga at 2.57 Å and 2 Te at 3.02 Å, and lies 0.8 Å off the site. At a charge of −1, it has 1 Ga at 1.85 Å, where Te had 1 Ga at 2.57 Å and 2 Te at 3.02 Å (of which 2 Te are now 3.42 to 3.54 Å away), and lies 1.0 Å off the site, and one Ga atom has moved 0.9 Å towards the defect's site.", "The remaining notes are on the crystal's structure and ground state.", "The crystal lies 8 meV per atom above another structure of this formula, one from the Materials Project in space group I4/m."]}, "run_times": {"this_property": ["Our DFT code, r²SCAN DFPT permittivity and Born charges with their ground state (14 atoms, 81 k-points, 144-point k-mesh for the density and further k-points of its own for the field's response): 1.8 min on 16 vCPUs (AMD EPYC).", "Our DFT code, RPA@r²SCAN dielectric matrix at one q-point with its ground state (14 atoms, 3 k-points, 1,891 empty bands, 150 eV screening cutoff): 1.9 min on 16 vCPUs (AMD EPYC).", "Our DFT code, DD-RSH-CAM single point (14 atoms, 40 k-points): 3.8 min on 32 vCPUs (Intel Xeon).", "Our DFT code, DD-RSH-CAM's screened stand-in single point with band energies (14 atoms, 40 k-points, bands at 5 k-points): 7.0 min on 32 vCPUs (Intel Xeon).", "Our DFT code, r²SCAN single point, 2 runs (14 atoms): 18 s (24 k-points) and 36 s (96 k-points) on 4 vCPUs (AMD EPYC).", "Our DFT code, r²SCAN single point with band energies, 2 runs (14 atoms, 24 k-points): 16 s (bands at 34 k-points) and 19 s (bands at 52 k-points) on 16 vCPUs (AMD EPYC).", "Our DFT code, HSE06 single point with band energies (14 atoms, 40 k-points, bands at 5 k-points): 3.9 min on 32 vCPUs (AMD EPYC).", "Our DFT code, r²SCAN single point with band energies (14 atoms, 81 k-points, bands at 4 k-points): 33 s on 4 vCPUs (AMD EPYC).", "Our DFT code, r²SCAN DFPT Γ-point phonons, permittivity and Born charges with their ground state (14 atoms, 81 k-points, 144-point k-mesh for the density and further k-points of its own for the field's response): 4.2 min on 16 vCPUs (AMD EPYC).", "pydefect, finite-size charge corrections, 14 runs: 2 to 4 s each on 4 vCPUs, summing to 48 s.", "Its runs, timed or not, include those on the perfect crystal, and the semilocal search for the defect's structures."]}}